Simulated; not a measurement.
{"formula": "MnCuAl2", "space_group": "P4/mmm", "property": "magnetic ground state among collinear orders", "method": {"name": "r²SCAN", "program": "dft", "known_error": "On metals of V to Ni other than oxides and halides in our tests, it told rightly whether a magnet has a net moment or is an antiferromagnet in 82 of 96, made strong magnets' net moments 14% too large on average, and gave moments to 13 of 22 that have no magnetic order. Its competing phases and elements may have used any of our builds. Put on one zero, their energies agreed within 0.13 meV per atom in nine of ten, but about one magnetic run in fifty ended in another state."}, "notes": ["The moments are spins alone, and a site's is that within a sphere whose radius is about 0.4 of its atom's shortest bond.", "Moments that are too large can reverse the polarisation's sign, as they do in iron.", "In our tests r²SCAN made most magnetic metals' net moments too large, a few by over half. A weak moment can be several times too large, and even a large one may not be real."], "caution": "Some of these results are doubtful; see the notes after them.", "structure": {"cell": {"a": 3.915, "c": 3.468}, "sites": [["Mn", "1a", 0, 0, 0], ["Cu", "1c", 0.5, 0.5, 0], ["Al", "2e", 0, 0.5, 0.5]], "relaxed_in": "r²SCAN", "starting_structure": "a calculated one from the Alexandria database"}, "values": {"magnetic_order": "ferromagnetic", "kind_of_order_is_decided_in_this_method": true, "net_moment_μB_per_formula_unit": 2.83, "magnetisation_T": 0.62, "site_moments_μB": {"Mn": 3.05, "Cu": -0.03, "Al": -0.08}, "spin_polarisation_at_fermi_level_percent": -24, "list_of_orders": [{"order": "parallel spins", "energy_meV_per_magnetic_atom": 0}, {"order": "spins opposed in half of the Mn–Mn pairs at 3.48 Å and none at 3.91 Å", "energy_meV_per_magnetic_atom": 63}, {"order": "spins opposed in all of the Mn–Mn pairs at 3.48 Å and all at 3.91 Å", "energy_meV_per_magnetic_atom": 128}, {"order": "spins opposed in half of the Mn–Mn pairs at 3.48 Å and all at 3.91 Å", "energy_meV_per_magnetic_atom": 154}]}, "ground_state": {"method": "r²SCAN", "program": "dft", "energy_above_hull_meV_per_atom": 0}, "notes_on_the_results": {"notes": ["By their coarse meshes of k-points, the list's energies can be several meV off.", "The polarisation is averaged over about 0.1 eV, and is negative since it favours the minority spin.", "This is the lowest state found from nine collinear starts. The list's distances and energies, per Mn, are from rougher runs with fewer k-points, on the structure relaxed from parallel spins. With the two compared states relaxed and with the full k-points, the best other state of short period (spins opposed in all of the pairs at 3.48 Å and all at 3.91 Å) lies 125 meV per Mn higher. An order that turns over less often, as with two layers up and two down, or unevenly, as with one spin in four, lies closer to parallel spins, at +59 meV per Mn with the full k-points, but isn't counted as the best other state. The list leaves out further states, from +160 up."]}}